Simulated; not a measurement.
{"formula": "Mn3O4", "space_group": "I4_1/amd", "property": "the elastic constants, and the bulk, shear and Young's moduli", "method": {"name": "small strains, starting from the crystal as relaxed in vdW-DF2", "program": "VASP 6.6.1", "run_in": "vdW-DF2", "as_run": ["VASP strained the relaxed crystal, in vdW-DF2."], "by_quantity": ["bulk modulus: vdW-DF2, Hill's mean"], "in_general": "The cell is strained slightly along each independent direction, its atoms are relaxed, and the elastic constants are read from the stresses, in the ground state's own method and magnetic order. The moduli are Hill's means for a dense polycrystal at 0 K. They say how a perfect crystal gives at first, and nothing of when it yields or breaks. Our DFT code, VASP or ABINIT gives the forces and stresses, and our own scripts fit the constants to them. Outside our DFT code they also relax the atoms, and they correct VASP's stress for its cutoff."}, "notes": ["VASP strained the relaxed crystal, in vdW-DF2."], "values": {"bulk_modulus_in_GPa": 112, "shear_modulus_in_GPa": 44, "Young's_modulus_in_GPa": 118}, "structure": {"origin_choice": 2, "cell": {"a": 5.86, "c": 9.708}, "sites": [["Mn", "4a", 0, 0.75, 0.125], ["Mn", "8d", 0, 0, 0.5], ["O", "16h", 0, 0.0271, 0.2536]], "relaxed_in": "vdW-DF2", "starting_structure": "a measured one from the Crystallography Open Database"}, "notes_on_the_results": {"notes": ["Elastic constants in GPa (atoms relaxed under strains of about 1%, x along a and y in the plane of a and b, averaged over magnetic domains): C₁₁ = 235, C₁₂ = 79.7, C₁₃ = 79.6, C₃₃ = 118, C₄₄ = 45.2, C₆₆ = 29.3.", "A polycrystal, by Hill's mean: bulk modulus 112 GPa, shear modulus 44.4 GPa, Young's modulus 118 GPa, Poisson's ratio 0.32."]}, "run_times": {"this_calculation": ["The learned potential PET-OMat, finite-difference Hessian to precondition DFT's relaxation, 7 runs (14 atoms): 13 to 14 s each on 4 vCPUs (Intel Xeon), summing to 94 s.", "VASP, vdW-DF2 relaxation in a fixed cell for the elastic constants, 7 runs (14 atoms, 7×7×7 k-mesh, spin-polarised): from 10 min (2 steps) to 43 min (4 steps) on 16 vCPUs, summing to 3.3 h.", "Together these used 53 vCPU-hours."]}}